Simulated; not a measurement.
{"formula": "Ba2PdThO6", "space_group": "Fm-3m", "property": "spin–orbit splittings at the band edges", "method": {"name": "r²SCAN with spin–orbit coupling", "program": "dft", "known_error": "In our tests on 11 semiconductors with no atom heavier than tellurium, r²SCAN's split-off energies were typically 5% under the measured ones (in Carrier and Wei, arXiv:cond-mat/0403409), while its gaps are usually too narrow, and its spin splittings have had only one test against measurement (Sakano et al., arXiv:1205.3005)."}, "notes": ["The bands, and so the gap, were made self-consistent with spin–orbit coupling, with no atom moved.", "The crystal has an inversion, which with time reversal keeps every level twofold, so no band's spins are split.", "The remaining notes are on the crystal's structure and ground state.", "In our tests on compounds of Rh, Ir, Pd, Pt or Au with oxygen or a halogen, the gap in r²SCAN was typically 30 to 50% narrower than HSE06's, which may itself be too wide."], "values": {"r²SCAN_gap_without_the_coupling_eV": 2.17, "r²SCAN_gap_with_the_coupling_eV": 2.13, "valence_top_at": "X", "conduction_bottom_at": "Γ", "valence_spin_splitting_meV": 0, "valence_spin_splitting_coefficient_α_eV_Å": 0, "conduction_spin_splitting_meV": 0, "conduction_spin_splitting_coefficient_α_eV_Å": 0}, "structure": {"cell": {"a": 8.512}, "sites": [["Ba", "8c", 0.25, 0.25, 0.25], ["Pd", "4a", 0, 0, 0], ["Th", "4b", 0.5, 0.5, 0.5], ["O", "24e", 0.2356, 0, 0]], "relaxed_in": "r²SCAN", "starting_structure": "a calculated one from the Alexandria database"}, "ground_state": {"method": "r²SCAN", "program": "dft", "energy_above_hull_meV_per_atom": 14, "magnetic_order": "none"}, "notes_on_the_results": {"notes": ["Without the coupling, neither edge is a threefold level that lies clear of the other bands, so no split-off energy is given."]}, "run_times": {"this_property": ["r²SCAN+SOC single point with band energies (10 atoms, 4×4×4 k-mesh, with a search for the band edges over many further k-points): 7 s on 16 vCPUs (Intel Xeon)."]}}